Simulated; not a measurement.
{"formula": "CsAc(HF2)2F2", "space_group": "C2/c", "property": "relaxed structure and formation energy", "method": {"name": "r²SCAN", "program": "dft", "known_error": "On oxides and halides in our tests, it missed measured formation enthalpies by 0.07 eV per atom and volumes by 1% on average."}, "notes": ["A learned potential took the relaxation's first steps, and DFT finished it. No distortion of lower symmetry was looked for, except any that an order of spins or orbitals brings, so the crystal may be unstable against one.", "The values with spin–orbit coupling rest on a further run, with no atom moved. All the others leave it out.", "The hull is built from a list of measured and predicted phases of these elements, in the same method. Most of those were relaxed by a learned potential and then loosely by DFT, which in a few left the potential's cell as it was.", "The formation energy leaves out zero-point energy, which matters with so much hydrogen.", "A label such as F1 counts that element's sites, in the structure's order.", "The formation energy is relative to bcc Cs, fcc Ac, H₂ molecules and F₂ molecules.", "Our list of phases has no other structure of this formula, so none was compared.", "Actinium has no stable isotope, so this crystal is radioactive.", "The gap of a halide in r²SCAN is typically 25 to 35% too narrow, by our tests."], "structure": {"cell": {"a": 9.142, "b": 9.847, "c": 7.963, "beta": 124.08}, "sites": [["Cs", "4e", 0, 0.1488, 0.25], ["Ac", "4e", 0, 0.589, 0.25], ["H", "8f", 0.2073, 0.1038, 0.7437], ["F", "8f", 0.0708, 0.3909, 0.4839], ["F", "8f", 0.2036, 0.1814, 0.8413], ["F", "8f", 0.2102, 0.019, 0.6431]], "relaxed_in": "r²SCAN", "before_relaxation": {"source": "a calculated one from the Alexandria database", "space_group": "C2/c", "cell": {"a": 9.294, "b": 9.917, "c": 7.997, "beta": 118.75}, "sites": [["Cs", "4e", 0, 0.1368, 0.25], ["Ac", "4e", 0, 0.5766, 0.25], ["H", "8f", 0.202, 0.1225, 0.7346], ["F", "8f", 0.0502, 0.3825, 0.4719], ["F", "8f", 0.1839, 0.2047, 0.8143], ["F", "8f", 0.2202, 0.0275, 0.6517]]}}, "values": {"formation_energy_eV_per_atom": -3.099, "energy_above_hull_meV_per_atom": 54, "cohesive_energy_eV_per_atom": 4.51, "band_gap_eV": 7.46, "gap_is_direct": false, "least_direct_gap_eV": 7.48, "density_g_per_cm3": 5.32, "volume_Å3_per_atom": 14.84, "magnetic_order": "none", "formation_energy_with_spin_orbit_eV_per_atom": -3.097, "band_gap_with_spin_orbit_eV": 7.43, "least_direct_gap_with_spin_orbit_eV": 7.43, "dimensions_of_bonding": 3, "is_polar": false, "nearest_neighbours_Å": {"H–F": 1.1, "Ac–F": 2.52, "Cs–F": 2.87}, "neighbours": {"Cs": "12 F at 2.87 to 3.61 Å [4 more F at 3.99 Å]", "Ac": "10 F at 2.52 to 2.98 Å", "H": "2 F at 1.10 and 1.17 Å (178° apart)", "F1": "2 Ac at 2.52 and 2.55 Å (118° apart) and 2 Cs at 2.87 and 3.27 Å", "F2": "1 H at 1.10 Å, 2 Ac at 2.75 and 2.98 Å (Ac–F–Ac 127°) and 2 Cs at 3.59 and 3.61 Å", "F3": "1 H at 1.17 Å, 1 Ac at 2.52 Å and 2 Cs at 2.90 and 3.00 Å"}, "lowest_mixture_of_other_formulas": [{"formula": "CsH2F3", "space_group": "P2_12_12_1", "share_of_atoms": 0.6, "formation_energy_eV_per_atom": -2.204, "structure_is_from": "the Materials Project"}, {"formula": "AcF3", "space_group": "P6_3cm", "share_of_atoms": 0.4, "formation_energy_eV_per_atom": -4.577, "structure_is_by_analogy": true}], "energy_above_that_mixture_meV_per_atom": 54}, "notes_on_the_results": {"notes": ["Through its 10 F, Ac shares edges with 4 Ac. That count leaves out Cs.", "No moments survive from a start with parallel spins.", "The band gap is indirect, from a point near k = (0.69, 0, −0.27) to Γ. The least direct gap lies at Γ. Here k is in the reciprocal axes of the conventional cell."]}, "run_times": {"relaxation_and_ground_state": ["The learned potential PET-MAD, first guess at the structure, which DFT may not use (20 atoms): 8 s on 4 vCPUs (AMD EPYC).", "r²SCAN single point, 2 runs (20 atoms): 17 s (3×3×3 k-mesh) and 2.2 min (36 k-points, spin-polarised) on 4 vCPUs (Intel Xeon).", "r²SCAN single point (20 atoms, 128 k-points): 16 s on 16 vCPUs (Intel Xeon).", "r²SCAN relaxation, 2 runs (20 atoms): 10 s (32 k-points, 2 steps) and 94 s (36 k-points, 14 steps) on 16 vCPUs (Intel Xeon).", "r²SCAN single point with band energies (20 atoms, 32 k-points, bands at 76 k-points): 18 s on 16 vCPUs (Intel Xeon).", "r²SCAN single point with band energies (20 atoms, 32 k-points, bands at 15 k-points): 36 s on 4 vCPUs (Intel Xeon).", "r²SCAN+SOC single point with band energies (20 atoms, 3×3×3 k-mesh, bands at 12 k-points): 88 s on 16 vCPUs (Intel Xeon).", "Together these used 73 vCPU-minutes."]}}